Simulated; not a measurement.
{"formula": "La2Pd6As", "space_group": "C2/m", "property": "orbital make-up of the electronic states", "method": {"name": "r²SCAN, with Löwdin's projections of the states", "program": "our DFT code", "known_error": "In our tests on 61 crystals, our DFT code and VASP agreed within 0.05 eV on a centre and 1 point on a share nine times in ten, but another choice of orbitals often changes a share by 10 to 60% of itself, and typically moves a centre by 0.1 eV, or by 0.3 for an early metal's d and 0.7 for a metal's p."}, "notes": ["Our DFT code projects the states on free atoms' orbitals, made orthogonal by Löwdin's method, and our own script averages over energy, so counts and shares are approximate.", "A shell's centre is the mean energy of the middle 80% of its filled states, over all its element's atoms, and its marks are the means around their 10% and 90% points. Its count includes its share of the bonds, so a formally empty shell has one too.", "Energies are from the Fermi level, and states are counted down to −12 eV, or −17 for La 5d, As 4s and As 4p. A shell may have gaps between its marks, so its centre is a mean and needn't be a level. Weight in a distant band can pull a mark far out, and the centre too.", "Densities of states are of both spins, and are converged to about 5%, except beside narrow peaks and in dips. Those at the Fermi level are averaged over about 0.1 eV, so beside a steep edge they take in its tail.", "The rest of the states lies in shells that aren't named, such as most elements' outer s, or in no orbital, as between the atoms. Most metals' empty p shells aren't projected on, so their neighbours' counts and shares take in part of that weight.", "The d shell of La is wide enough to take in part of the neighbours' states, so its weight in the filled states and at the Fermi level can be too high.", "The f shell of La is empty in the free atom, so its count is mixed in from other states, and its weight in the filled states and at the Fermi level depends much on the projection."], "values": {"filled_shells": {"La 5d": {"electrons_per_atom": 2.0, "centre_eV": -2.91, "lower_mark_eV": -5.3, "upper_mark_eV": -0.6}, "La 4f": {"electrons_per_atom": 0.2, "centre_eV": -2.39, "lower_mark_eV": -4.2, "upper_mark_eV": -0.4}, "Pd 4d": {"electrons_per_atom": 9.2, "centre_eV": -3.03, "lower_mark_eV": -4.6, "upper_mark_eV": -1.5}, "As 4s": {"electrons_per_atom": 1.5, "centre_eV": -11.88, "lower_mark_eV": -12.2, "upper_mark_eV": -6.1}, "As 4p": {"electrons_per_atom": 3.5, "centre_eV": -4.11, "lower_mark_eV": -6.0, "upper_mark_eV": -0.5}}, "states_at_the_fermi_level_per_eV_per_atom": 0.7, "mean_states_per_eV_per_atom_in_ranges_from_the_fermi_level": {"−1.5 to 0 eV": 0.61, "−0.3 to 0 eV": 0.59, "0 to 0.3 eV": 0.42, "0 to 1.5 eV": 0.42}, "shares_at_the_fermi_level_percent": {"Pd 4d": 50, "As 4p": 18, "La 5d": 15, "La 4f": 2, "As 4s": 1, "the rest": 14}, "states_at_the_fermi_level_per_eV_per_atom_of_its_element": {"La 5d": 0.48, "La 4f": 0.074, "Pd 4d": 0.53, "As 4s": 0.033, "As 4p": 1.13}}, "structure": {"cell": {"a": 9.937, "b": 5.708, "c": 6.223, "beta": 103.54}, "sites": [["La", "4i", 0.3648, 0, 0.1744], ["Pd", "4i", 0.1203, 0, 0.6889], ["Pd", "8j", 0.1395, 0.2551, 0.3148], ["As", "2a", 0, 0, 0]], "relaxed_in": "r²SCAN", "starting_structure": "a calculated one from the Alexandria database"}, "ground_state": {"method": "r²SCAN", "program": "our DFT code", "energy_above_hull_meV_per_atom": 55, "magnetic_order": "none"}, "notes_on_the_results": {"notes": ["Within 1.5 eV of the Fermi level the density of states, per eV and atom and averaged over about 0.1 eV, is highest (1.35) at the lower end of that range. Within 1.5 eV of the Fermi level it is lowest (0.18) at +0.30 eV.", "The remaining notes are on the crystal's structure and ground state.", "Another structure of this formula, one built by analogy with a form of La₂Pd₆P, in space group R-3m, lies 28 meV per atom below the crystal."]}, "run_times": {"this_property": ["Our DFT code, r²SCAN single point with density of states (9 atoms, 384 k-points, 2,156-point k-mesh for the density of states): 50 s on 16 vCPUs (AMD EPYC)."]}}